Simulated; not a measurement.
{"molecule": "TiF3(OH)", "what": "How trifluoro(hydroxo)titanium ionises, takes up an electron and breaks into ions, in the gas", "formula": "HF3OTi", "ligands": {"OH": "hydroxo"}, "about": "Each species is calculated as one molecule in vacuum, in its lowest form found. Molecules are chosen to fill series, and some have never been made.", "series": ["The ions of MF3(OH), in the gas", "The ions of TiF3X, in the gas", "The ions of TiFₙ(OH), in the gas", "The ions of TiF₄₋ₙ(OH)ₙ, in the gas", "Ions by the loss of F from MF3(OH), in the gas", "Ions by the loss of F from TiF3X, in the gas", "Ions by the loss of F from TiFₙ(OH), in the gas", "Ions by the loss of F from TiF₄₋ₙ(OH)ₙ, in the gas", "Ions by the loss of OH from MF3(OH), in the gas", "Ions by the loss of X from TiF3X, in the gas", "Ions by the loss of OH from TiFₙ(OH), in the gas", "Ions by the loss of OH from TiF₄₋ₙ(OH)ₙ, in the gas"], "method": {"program": "PySCF 2.15.1, with density fitting. Our own code converges most of its orbitals, by direct minimisation, moves the atoms, and does some of its sums in a faster order.", "structures": "Relaxed in ωB97X-D3(BJ) and def2-TZVP (def2-SVP on C and H past 12 atoms), with core potentials beyond Kr, and with diffuse s and p functions for an anion. Differences of its forces gave the harmonic vibrations. Hirshfeld's charges and spins rest on spherical, spin-restricted Hartree–Fock atoms in their ground configurations, with fractional fillings.", "search": "A neutral's shapes, conformers and spins were searched with the learned potential OrbMol-v2, and then with DFT. Each ion was relaxed in its likely spins, first in def2-SVP, from the neutral's structure, from forms that the potential proposed and, with up to 8 atoms, from stretched and bent ones. It's the lowest form that any start reached, even if its bonds changed. Other isomers weren't searched for, and may lie lower.", "energies": "Differences of single points on those structures, with all electrons and scalar relativity (X2C), in x2c-TZVPPall with diffuse s, p and d functions (on H, x2c-TZVPall with a diffuse s). Each electronic state is the lowest found in ωB97X-D3(BJ), and the other methods start from it. Open shells are unrestricted, and so is a singlet where that was found to lower it. The main method is ωB97M-V, whose VV10 term is added after convergence, and B2GP-PLYP is a double hybrid. Each species has the spin that is lowest in ωB97M-V, unless all three other functionals put another lower. PBE0, and r²SCAN more so, tend to spread a hole or an extra electron too widely, which makes such ions too stable. An anion counts only if it holds its electron, in ωB97M-V and at its own structure, since the energy of one that doesn't depends on the basis.", "CCSD(T)": "On BHandHLYP's determinant of the same state, in x2c-QZVPPall with diffuse s to f functions (on H, x2c-TZVPPall with diffuse s and p). The empty orbitals are cut to the natural ones with fillings over about 10⁻⁴, and MP2 adds the rest. The valence is correlated, with the outer core of groups 1 to 12 and the filled d shell of groups 13 and 14. It isn't extrapolated to a complete basis.", "shared_terms": "Every method's value includes the same spin–orbit shift, from two-component X2C with Boettger's screening, in a split-valence basis, with 30% exact and 70% non-collinear Slater exchange, whose spin part is scaled where a transition metal's spin would otherwise change. In tests that scaling itself lowered a state by up to 0.14 eV (2% of an ionisation energy), and which states had it isn't recorded. The shift can also miss much of a degenerate level's lowering, which matters most in small radicals of heavy metals. Adiabatic values and thresholds are for 0 K, with the same unscaled zero-point energies. Vertical ones have none. An affinity is positive where the anion lies below the neutral.", "neutrals_whose_search_was_refined_in_PBE0-D3(BJ)_in_dft": ["TiF3(OH)", "TiF2(OH)", "TiF3", "OH"]}, "checks_against_measurements": ["On 24 measured vertical ionisation energies of transition metals' compounds (d⁰ and d¹⁰ halides and oxides, metallocenes and two carbonyls), ωB97M-V is off by a mean of 0.22 eV (2.3%), which passes the limit of 5% that was set beforehand, as do its trends. It had no case like this one, so this counts as unchecked.", "On 23 measured adiabatic ionisation energies of transition metals' compounds (small oxides, carbonyls, Cp compounds and three monofluorides), ωB97M-V is off by a mean of 0.22 eV (2.9%), which passes the limit of 5% that was set beforehand, as do its trends. It had no case like this one, so this counts as unchecked.", "On 36 measured adiabatic electron affinities of transition metals' compounds (mostly oxides and carbonyls, with only two halides), ωB97M-V is off by a mean of 0.20 eV (9.8%), which passes the limit of 12% that was set beforehand, as do its trends. It had no case like this one, so this counts as unchecked.", "On 14 measured vertical detachment energies (two thirds of them of metal halides' closed-shell anions), ωB97M-V is off by a mean of 0.13 eV (2.7%), but that is too few to judge. It gave no value for 1 more. Its mean signed error is -2.0%, and its largest is 0.22 eV. Its differences between related molecules are 17% off, and 5 of the 5 that are clearly not zero have the right sign. The other methods' mean errors are PBE0-D3(BJ) 11.1% on 14, r²SCAN-D4 15.0% on 14, B2GP-PLYP-D3(BJ) 5.4% on 14, CCSD(T) 1.2% on 14.", "On 16 measured thresholds of dissociative ionisation (of halomethanes, three hydrides and three carbonyls), ωB97M-V is off by a mean of 0.25 eV (2.1%), which passes the limit of 3% that was set beforehand, as do its trends. It had no case like this one, so this counts as unchecked.", "Vertical affinities and the other thresholds have no check of their own."], "check_of_the_search": "120 of these molecules, of up to 25 atoms, were drawn at random and calculated again from other starts, with twice the search. Of 63 main-group ones, 59 kept their ionisation energies and adiabatic affinity within 0.05 eV (about 0.5% of an ionisation energy), and in 1 a value changed by over 0.2 eV or only one search found the ion. Of 57 with a transition metal, 54 kept their ionisation energies and adiabatic affinity within 0.05 eV (about 0.5% of an ionisation energy), and in none a value changed by over 0.2 eV or only one search found the ion.", "check_in_a_second_code": "Psi4 1.11 repeated ωB97M-V's single points for 56 small molecules drawn at random, from its own first guess and with no search for the electronic state. Of 99 adiabatic ionisation energies and affinities, 88 agree within 0.02 eV (about 0.2% of an ionisation energy, or 1% of an affinity), and 9 differ by over 0.1 eV. In 8 of those Psi4's total energies are the higher, as they would be if it stopped in a higher state. The median difference is 0.3 meV. ", "doubts": ["Some of these results are doubtful; see the notes after them."], "ionisation": {"vertical_ionisation_energy": {"eV": {"ωB97M-V": 13.12, "PBE0-D3(BJ)": 12.95, "r²SCAN-D4": 12.72, "B2GP-PLYP-D3(BJ)": 13.13, "CCSD(T)": 13.19}, "agreement": "They agree on its sign, and span 0.47 eV (4% of ωB97M-V's).", "of_which_eV": {"spin–orbit": 0.0}}, "adiabatic_ionisation_energy": {"eV": {"ωB97M-V": 12.06, "PBE0-D3(BJ)": 11.98, "r²SCAN-D4": 11.94, "B2GP-PLYP-D3(BJ)": 12.09, "CCSD(T)": 12.16}, "agreement": "They agree on its sign, and span 0.22 eV (2% of ωB97M-V's).", "of_which_eV": {"zero-point": -0.04, "spin–orbit": 0.0}}, "the_ion's_relaxation_from_the_neutral's_structure_in_ωB97M-V_eV": -1.03, "the_orbital_that_is_emptied_in_ωB97M-V": {"percent_on": {"O 2p": 84, "F 2p": 10, "Ti 3d": 5}, "rms_radius_Å": 1.2, "without_that_electron_it_is_a": "doublet"}}, "attachment": {"vertical_electron_affinity": {"eV": {"ωB97M-V": 0.36, "PBE0-D3(BJ)": 0.39, "r²SCAN-D4": 0.32, "B2GP-PLYP-D3(BJ)": 0.24, "CCSD(T)": 0.29}, "agreement": "They agree on its sign, and span 0.15 eV (42% of ωB97M-V's).", "of_which_eV": {"spin–orbit": 0.0}}, "adiabatic_electron_affinity": {"eV": {"ωB97M-V": 1.37, "PBE0-D3(BJ)": 1.18, "r²SCAN-D4": 0.8, "B2GP-PLYP-D3(BJ)": 1.22, "CCSD(T)": 1.25}, "agreement": "They agree on its sign, and span 0.57 eV (42% of ωB97M-V's).", "of_which_eV": {"zero-point": 0.05, "spin–orbit": 0.0}}, "anion's_vertical_detachment_energy": {"eV": {"ωB97M-V": 2.33, "PBE0-D3(BJ)": 2.17, "r²SCAN-D4": 1.64, "B2GP-PLYP-D3(BJ)": 2.14, "CCSD(T)": 2.21}, "agreement": "They agree on its sign, and span 0.69 eV (30% of ωB97M-V's).", "of_which_eV": {"spin–orbit": 0.0}}, "the_ion's_relaxation_from_the_neutral's_structure_in_ωB97M-V_eV": -0.97, "the_extra_electron's_orbital_in_the_relaxed_anion_in_ωB97M-V": {"percent_on": {"Ti 3d": 74, "F 2p": 10, "beyond the free atoms' filled and partly filled shells": 10}, "rms_radius_Å": 1.1, "without_that_electron_it_is_a": "singlet"}}, "breaking": {"a_threshold_is": "The least energy that an electron has to bring, for two parts at rest in their lowest forms. An ion can appear later than that, since no barrier or rate of breaking is calculated, and attachment happens only at the molecule's resonances, which aren't calculated either. A negative threshold means that the step gives out energy. To break a bond into neutrals or an ion pair, an electron usually has to excite the molecule first, which can take several eV more than the energy given. Only the breaks that are listed were calculated, and another, such as one within a ligand or the loss of H2 or HX, may need less.", "breaks": [{"parts": [{"species": "TiF2(OH)", "name": "difluoro(hydroxo)titanium", "spins": {"TiF2(OH)": "doublet", "TiF2(OH)⁺": "singlet", "TiF2(OH)⁻": "singlet"}, "in_ωB97M-V_eV": {"adiabatic ionisation energy": 8.72, "adiabatic electron affinity": 0.7}}, {"species": "F", "name": "fluorine atom", "spins": {"F": "doublet", "F⁺": "triplet", "F⁻": "singlet"}, "in_ωB97M-V_eV": {"adiabatic ionisation energy": 17.43, "adiabatic electron affinity": 3.34}}], "thresholds": [{"bond dissociation energy at 0 K": "TiF3(OH) → TiF2(OH) + F", "eV": {"ωB97M-V": 5.59, "PBE0-D3(BJ)": 5.61, "r²SCAN-D4": 6.02, "B2GP-PLYP-D3(BJ)": 5.73, "CCSD(T)": 5.78}, "agreement": "They agree on its sign, and span 0.43 eV (8% of ωB97M-V's).", "of_which_eV": {"zero-point": -0.09, "spin–orbit": 0.0}}, {"dissociative ionisation": "e⁻ + TiF3(OH) → TiF2(OH)⁺ + F + 2 e⁻", "eV": {"ωB97M-V": 14.31, "PBE0-D3(BJ)": 14.22, "r²SCAN-D4": 14.35, "B2GP-PLYP-D3(BJ)": 14.31, "CCSD(T)": 14.42}, "agreement": "They agree on its sign, and span 0.20 eV (1% of ωB97M-V's).", "of_which_eV": {"zero-point": -0.06, "spin–orbit": 0.0}, "dissociation_energy_of_TiF3(OH)⁺_into_these_in_ωB97M-V_eV": 2.25}, {"dissociative ionisation": "e⁻ + TiF3(OH) → TiF2(OH) + F⁺ + 2 e⁻", "eV": {"ωB97M-V": 23.02, "PBE0-D3(BJ)": 23.04, "r²SCAN-D4": 23.55, "B2GP-PLYP-D3(BJ)": 23.1, "CCSD(T)": 23.1}, "agreement": "They agree on its sign, and span 0.53 eV (2% of ωB97M-V's).", "of_which_eV": {"zero-point": -0.09, "spin–orbit": 0.0}, "dissociation_energy_of_TiF3(OH)⁺_into_these_in_ωB97M-V_eV": 10.96}, {"dissociative attachment": "e⁻ + TiF3(OH) → TiF2(OH)⁻ + F", "eV": {"ωB97M-V": 4.89, "PBE0-D3(BJ)": 5.05, "r²SCAN-D4": 5.45, "B2GP-PLYP-D3(BJ)": 5.14, "CCSD(T)": 5.13}, "agreement": "They agree on its sign, and span 0.56 eV (11% of ωB97M-V's).", "of_which_eV": {"zero-point": -0.12, "spin–orbit": 0.0}, "dissociation_energy_of_TiF3(OH)⁻_into_these_in_ωB97M-V_eV": 6.26}, {"dissociative attachment": "e⁻ + TiF3(OH) → TiF2(OH) + F⁻", "eV": {"ωB97M-V": 2.25, "PBE0-D3(BJ)": 2.39, "r²SCAN-D4": 2.74, "B2GP-PLYP-D3(BJ)": 2.37, "CCSD(T)": 2.43}, "agreement": "They agree on its sign, and span 0.49 eV (22% of ωB97M-V's).", "of_which_eV": {"zero-point": -0.09, "spin–orbit": 0.0}, "dissociation_energy_of_TiF3(OH)⁻_into_these_in_ωB97M-V_eV": 3.62}, {"ion pair": "e⁻ + TiF3(OH) → TiF2(OH)⁺ + F⁻ + e⁻", "eV": {"ωB97M-V": 10.97, "PBE0-D3(BJ)": 11.0, "r²SCAN-D4": 11.06, "B2GP-PLYP-D3(BJ)": 10.95, "CCSD(T)": 11.08}, "agreement": "They agree on its sign, and span 0.13 eV (1% of ωB97M-V's).", "of_which_eV": {"zero-point": -0.06, "spin–orbit": 0.0}}]}, {"parts": [{"species": "TiF3", "name": "titanium trifluoride", "spins": {"TiF3": "doublet", "TiF3⁺": "singlet", "TiF3⁻": "singlet"}, "in_ωB97M-V_eV": {"adiabatic ionisation energy": 9.47, "adiabatic electron affinity": 1.07}}, {"species": "OH", "name": "hydroxyl radical", "spins": {"OH": "doublet", "OH⁺": "triplet", "OH⁻": "singlet"}, "in_ωB97M-V_eV": {"adiabatic ionisation energy": 12.98, "adiabatic electron affinity": 1.7}}], "thresholds": [{"bond dissociation energy at 0 K": "TiF3(OH) → TiF3 + OH", "eV": {"ωB97M-V": 4.43, "PBE0-D3(BJ)": 4.45, "r²SCAN-D4": 4.76, "B2GP-PLYP-D3(BJ)": 4.6, "CCSD(T)": 4.66}, "agreement": "They agree on its sign, and span 0.33 eV (7% of ωB97M-V's).", "of_which_eV": {"zero-point": -0.14, "spin–orbit": 0.0}}, {"dissociative ionisation": "e⁻ + TiF3(OH) → TiF3⁺ + OH + 2 e⁻", "eV": {"ωB97M-V": 13.9, "PBE0-D3(BJ)": 13.82, "r²SCAN-D4": 13.81, "B2GP-PLYP-D3(BJ)": 13.95, "CCSD(T)": 14.06}, "agreement": "They agree on its sign, and span 0.25 eV (2% of ωB97M-V's).", "of_which_eV": {"zero-point": -0.1, "spin–orbit": 0.0}, "dissociation_energy_of_TiF3(OH)⁺_into_these_in_ωB97M-V_eV": 1.84}, {"dissociative ionisation": "e⁻ + TiF3(OH) → TiF3 + OH⁺ + 2 e⁻", "eV": {"ωB97M-V": 17.41, "PBE0-D3(BJ)": 17.41, "r²SCAN-D4": 17.76, "B2GP-PLYP-D3(BJ)": 17.53, "CCSD(T)": 17.58}, "agreement": "They agree on its sign, and span 0.35 eV (2% of ωB97M-V's).", "of_which_eV": {"zero-point": -0.18, "spin–orbit": 0.0}, "dissociation_energy_of_TiF3(OH)⁺_into_these_in_ωB97M-V_eV": 5.34}, {"dissociative attachment": "e⁻ + TiF3(OH) → TiF3⁻ + OH", "eV": {"ωB97M-V": 3.36, "PBE0-D3(BJ)": 3.56, "r²SCAN-D4": 3.91, "B2GP-PLYP-D3(BJ)": 3.68, "CCSD(T)": 3.68}, "agreement": "They agree on its sign, and span 0.55 eV (16% of ωB97M-V's).", "of_which_eV": {"zero-point": -0.17, "spin–orbit": 0.0}, "dissociation_energy_of_TiF3(OH)⁻_into_these_in_ωB97M-V_eV": 4.73}, {"dissociative attachment": "e⁻ + TiF3(OH) → TiF3 + OH⁻", "eV": {"ωB97M-V": 2.72, "PBE0-D3(BJ)": 2.88, "r²SCAN-D4": 3.15, "B2GP-PLYP-D3(BJ)": 2.86, "CCSD(T)": 2.88}, "agreement": "They agree on its sign, and span 0.43 eV (16% of ωB97M-V's).", "of_which_eV": {"zero-point": -0.13, "spin–orbit": 0.0}, "dissociation_energy_of_TiF3(OH)⁻_into_these_in_ωB97M-V_eV": 4.09}, {"ion pair": "e⁻ + TiF3(OH) → TiF3⁺ + OH⁻ + e⁻", "eV": {"ωB97M-V": 12.19, "PBE0-D3(BJ)": 12.24, "r²SCAN-D4": 12.2, "B2GP-PLYP-D3(BJ)": 12.21, "CCSD(T)": 12.28}, "agreement": "They agree on its sign, and span 0.09 eV (1% of ωB97M-V's).", "of_which_eV": {"zero-point": -0.1, "spin–orbit": 0.0}}]}], "notes": ["In ωB97M-V the lowest dissociative ionisation here is e⁻ + TiF3(OH) → TiF3⁺ + OH + 2 e⁻, at 13.90 eV. It's the lowest in the other methods too.", "In ωB97M-V the lowest dissociative attachment here is e⁻ + TiF3(OH) → TiF2(OH) + F⁻, at 2.25 eV. It's the lowest in the other methods too."]}, "structures": [{"species": "TiF3(OH)", "spin": "singlet", "in_ωB97X-D3(BJ)": {"parts": [{"part": "Ti", "count": 1, "Hirshfeld_charge_e": 0.8}, {"part": "F", "count": 3, "distances_Å": {"Ti–F": 1.754}, "Hirshfeld_charge_e": -0.23}, {"part": "OH", "count": 1, "distances_Å": {"Ti–O": 1.766}, "Hirshfeld_charge_e": -0.12}], "angles_degrees": {"F–Ti–F": [108, 110], "F–Ti–O": [109, 110]}, "zero_point_energy_eV": 0.533, "harmonic_wavenumbers_cm⁻¹": "106 195 196 204 230 233 344 725 784 796 839 3940", "atoms_Å": "Ti 0.000 0.000 0.000; F -0.545 -1.540 -0.639; F -1.403 0.843 0.632; F 1.177 -0.259 1.273; O 0.741 0.956 -1.287; H 0.529 1.358 -2.131"}}, {"species": "TiF3(OH)⁺", "spin": "doublet", "⟨S²⟩_in_ωB97M-V": 0.75, "starts_relaxed": {"by the learned potential": 24, "by DFT": 8}, "in_ωB97X-D3(BJ)": {"parts": [{"part": "Ti", "count": 1, "Hirshfeld_charge_e": 1.01, "Hirshfeld_spin": 0.02}, {"part": "F", "count": 3, "distances_Å": {"Ti–F": 1.704}, "Hirshfeld_charge_e": -0.13, "Hirshfeld_spin": 0.01}, {"part": "OH", "count": 1, "distances_Å": {"Ti–O": 2.107}, "Hirshfeld_charge_e": 0.37, "Hirshfeld_spin": 0.96}], "angles_degrees": {"F–Ti–F": [114], "F–Ti–O": [102, 104, 108]}, "zero_point_energy_eV": 0.496, "harmonic_wavenumbers_cm⁻¹": "52 110 142 159 205 216 422 500 808 889 897 3600", "atoms_Å": "Ti 0.000 0.000 0.000; F -0.449 -1.423 -0.823; F -1.319 0.967 0.477; F 1.153 -0.242 1.227; O 0.903 1.121 -1.538; H 0.529 1.507 -2.366"}}, {"species": "TiF3(OH)⁻", "spin": "doublet", "⟨S²⟩_in_ωB97M-V": 0.75, "starts_relaxed": {"by the learned potential": 24, "by DFT": 8}, "in_ωB97X-D3(BJ)": {"parts": [{"part": "Ti", "count": 1, "Hirshfeld_charge_e": 0.44, "Hirshfeld_spin": 0.9}, {"part": "F", "count": 3, "distances_Å": {"Ti–F": 1.877}, "Hirshfeld_charge_e": -0.37, "Hirshfeld_spin": 0.03}, {"part": "OH", "count": 1, "distances_Å": {"Ti–O": 1.91}, "Hirshfeld_charge_e": -0.33, "Hirshfeld_spin": 0.03}], "angles_degrees": {"F–Ti–F": [106, 119], "F–Ti–O": [104, 119]}, "zero_point_energy_eV": 0.486, "harmonic_wavenumbers_cm⁻¹": "116 124 140 167 186 278 543 570 596 613 631 3879", "atoms_Å": "Ti 0.000 0.000 0.000; F -1.546 0.663 -0.832; F 1.079 1.189 0.972; F -0.600 -1.267 1.238; O 1.106 -0.563 -1.452; H 1.394 0.091 -2.095"}}], "notes_on_the_results": {"doubts": ["CCSD(T) is unsure, since its triples move it by 0.66 eV for the anion's vertical detachment energy.", "In the reference determinant of CCSD(T), TiF2(OH)⁻ is a mixture of spins (⟨S²⟩ is 0.56, against 0.00 for a pure singlet), which makes CCSD(T) less sure.", "In the reference determinant of CCSD(T), TiF3⁻ is a mixture of spins (⟨S²⟩ is 0.57, against 0.00 for a pure singlet), which makes CCSD(T) less sure."]}, "run_times": ["ωB97X-D3(BJ) relaxations of a neutral species, with its vibrations, and its single points in four functionals and with spin–orbit coupling, and its ions at that structure, its Hartree–Fock orbitals and its dipole in small fields, in PySCF, 5 runs (1 to 6 atoms): 14 to 529 s each on 4 vCPUs (AMD EPYC).", "CCSD(T) in a quadruple-zeta basis, in PySCF, 18 runs (4 to 6 atoms): 42 to 1,017 s each on 16 vCPUs (AMD EPYC, Intel Xeon).", "search over the ions' shapes, conformers and spins, with the learned potential OrbMol-v2, 3 runs (4 to 6 atoms): 18 to 30 s each on 4 vCPUs (AMD EPYC).", "ωB97X-D3(BJ) relaxations of a cation, with its vibrations, and its single points in four functionals and with spin–orbit coupling, in PySCF, 5 runs (1 to 6 atoms): 10 to 566 s each on 4 vCPUs (AMD EPYC).", "ωB97X-D3(BJ) relaxations of an anion, with its vibrations, and its single points in four functionals and with spin–orbit coupling, in PySCF, 5 runs (1 to 6 atoms): 13 to 788 s each on 4 vCPUs (AMD EPYC).", "CCSD(T) in a quadruple-zeta basis, in PySCF, 6 runs (1 to 2 atoms): 7 to 8 s each on 4 vCPUs (AMD EPYC)."]}